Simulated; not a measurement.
{"formula": "K3PS4", "space_group": "Pnma", "property": "infrared spectrum", "method": {"name": "r²SCAN+rVV10, from the harmonic vibrations at Γ and the Born charges, with the response to a field in r²SCAN", "program": "dft", "known_error": "In our tests of r²SCAN on 200 measured infrared and Raman lines of 41 crystals, half of the frequencies were within 1.6% and nine in ten within 7%, soft ones worst, but no intensity was compared with a measurement."}, "notes": ["By symmetry, the optical modes are 14Ag + 10B1g + 14B2g + 10B3g, seen in Raman spectra alone; 13B1u + 9B2u + 13B3u, seen in infrared spectra alone; and 10Au, seen in neither.", "Only a few kinds of bond are examined in naming a mode's motion, so it may also stretch others.", "The lines are at their harmonic, transverse frequencies. Stability away from Γ wasn't calculated. Intensities are areas, averaged over directions and for a mole of the formula as it's written. A relative one has the largest as 100, and is null where symmetry forbids the line. Brackets give the direction of the field that is absorbed. Only the main shares of the kinetic energy are given.", "The remaining notes are on the crystal's structure and ground state.", "The gap in r²SCAN+rVV10 is typically 20 to 30% too narrow, by our tests."], "caution": "The crystal's structure or ground state is in some doubt; see the notes after the results.", "structure": {"cell": {"a": 8.944, "b": 10.445, "c": 9.019}, "sites": [["K", "4c", 0.1468, 0.25, 0.0866], ["K", "8d", 0.0478, 0.5422, 0.2969], ["P", "4c", 0.2206, 0.25, 0.5205], ["S", "4c", 0.0122, 0.25, 0.4231], ["S", "4c", 0.1995, 0.25, 0.7464], ["S", "8d", 0.1677, 0.5879, 0.9579]], "relaxed_in": "r²SCAN+rVV10", "starting_structure": "a measured one from the Crystallography Open Database"}, "values": {"infrared_active_lines": 35, "strongest_line_cm-1": 545, "its_intensity_km_per_mol": 495, "total_intensity_km_per_mol": 2001, "highest_polar_longitudinal_frequency_cm-1": 577, "lines": [{"frequency_cm-1": 42, "symmetry": "B3g", "relative_intensity": null, "raman_active": true, "kinetic_energy": "K 74%, S 22%"}, {"frequency_cm-1": 46, "symmetry": "B1g", "relative_intensity": null, "raman_active": true, "kinetic_energy": "K 67%, S 31%"}, {"frequency_cm-1": 55, "symmetry": "Au", "relative_intensity": null, "raman_active": false, "kinetic_energy": "K 79%, S 21%"}, {"frequency_cm-1": 57, "symmetry": "B1u (∥ c)", "relative_intensity": 0, "raman_active": false, "kinetic_energy": "K 46%, S 43%"}, {"frequency_cm-1": 60, "symmetry": "Au", "relative_intensity": null, "raman_active": false, "kinetic_energy": "S 54%, K 44%"}, {"frequency_cm-1": 61, "symmetry": "B2u (∥ b)", "relative_intensity": 9, "raman_active": false, "kinetic_energy": "K 76%, S 21%"}, {"frequency_cm-1": 64, "symmetry": "B2g", "relative_intensity": null, "raman_active": true, "kinetic_energy": "K 50%, S 40%"}, {"frequency_cm-1": 65, "symmetry": "B3g", "relative_intensity": null, "raman_active": true, "kinetic_energy": "S 52%, K 44%"}, {"frequency_cm-1": 66, "symmetry": "Ag", "relative_intensity": null, "raman_active": true, "kinetic_energy": "K 53%, S 46%"}, {"frequency_cm-1": 73, "symmetry": "Au", "relative_intensity": null, "raman_active": false, "kinetic_energy": "S 54%, K 33%", "motion": "shifts PS₄ groups"}, {"frequency_cm-1": 74, "symmetry": "B2g", "relative_intensity": null, "raman_active": true, "kinetic_energy": "S 55%, K 34%"}, {"frequency_cm-1": 74, "symmetry": "Ag", "relative_intensity": null, "raman_active": true, "kinetic_energy": "K 63%, S 28%"}, {"frequency_cm-1": 75, "symmetry": "B3u (∥ a)", "relative_intensity": 0, "raman_active": false, "kinetic_energy": "K 81%, S 19%"}, {"frequency_cm-1": 79, "symmetry": "B2u (∥ b)", "relative_intensity": 0, "raman_active": false, "kinetic_energy": "S 56%, K 44%", "motion": "turns PS₄ groups"}, {"frequency_cm-1": 79, "symmetry": "Ag", "relative_intensity": null, "raman_active": true, "kinetic_energy": "S 55%, K 30%, P 15%", "motion": "shifts PS₄ groups"}, {"frequency_cm-1": 84, "symmetry": "B1g", "relative_intensity": null, "raman_active": true, "kinetic_energy": "K 55%, S 45%"}, {"frequency_cm-1": 88, "symmetry": "B1u (∥ c)", "relative_intensity": 0, "raman_active": false, "kinetic_energy": "K 55%, S 42%"}, {"frequency_cm-1": 90, "symmetry": "B3u (∥ a)", "relative_intensity": 0, "raman_active": false, "kinetic_energy": "K 69%, S 30%"}, {"frequency_cm-1": 92, "symmetry": "Ag", "relative_intensity": null, "raman_active": true, "kinetic_energy": "K 77%, S 20%"}, {"frequency_cm-1": 93, "symmetry": "B3u (∥ a)", "relative_intensity": 1, "raman_active": false, "kinetic_energy": "K 46%, S 40%"}, {"frequency_cm-1": 93, "symmetry": "B1g", "relative_intensity": null, "raman_active": true, "kinetic_energy": "S 50%, K 48%"}, {"frequency_cm-1": 94, "symmetry": "B3g", "relative_intensity": null, "raman_active": true, "kinetic_energy": "S 59%, K 35%"}, {"frequency_cm-1": 94, "symmetry": "B2g", "relative_intensity": null, "raman_active": true, "kinetic_energy": "K 55%, S 41%"}, {"frequency_cm-1": 96, "symmetry": "B2u (∥ b)", "relative_intensity": 4, "raman_active": false, "kinetic_energy": "K 65%, S 34%"}, {"frequency_cm-1": 100, "symmetry": "Au", "relative_intensity": null, "raman_active": false, "kinetic_energy": "K 87%"}, {"frequency_cm-1": 104, "symmetry": "B1g", "relative_intensity": null, "raman_active": true, "kinetic_energy": "S 54%, K 32%", "motion": "shifts PS₄ groups"}, {"frequency_cm-1": 109, "symmetry": "Au", "relative_intensity": null, "raman_active": false, "kinetic_energy": "S 74%, K 26%", "motion": "turns PS₄ groups"}, {"frequency_cm-1": 110, "symmetry": "B1u (∥ c)", "relative_intensity": 0, "raman_active": false, "kinetic_energy": "K 72%, S 27%"}, {"frequency_cm-1": 110, "symmetry": "B2g", "relative_intensity": null, "raman_active": true, "kinetic_energy": "K 79%, S 19%"}, {"frequency_cm-1": 111, "symmetry": "B2u (∥ b)", "relative_intensity": 4, "raman_active": false, "kinetic_energy": "K 57%, S 42%"}, {"frequency_cm-1": 111, "symmetry": "B1g", "relative_intensity": null, "raman_active": true, "kinetic_energy": "K 90%"}, {"frequency_cm-1": 111, "symmetry": "Ag", "relative_intensity": null, "raman_active": true, "kinetic_energy": "K 81%, S 16%"}, {"frequency_cm-1": 112, "symmetry": "B3g", "relative_intensity": null, "raman_active": true, "kinetic_energy": "S 57%, K 42%"}, {"frequency_cm-1": 116, "symmetry": "B3u (∥ a)", "relative_intensity": 5, "raman_active": false, "kinetic_energy": "K 49%, S 45%"}, {"frequency_cm-1": 118, "symmetry": "B1u (∥ c)", "relative_intensity": 4, "raman_active": false, "kinetic_energy": "K 70%, S 26%"}, {"frequency_cm-1": 121, "symmetry": "B3g", "relative_intensity": null, "raman_active": true, "kinetic_energy": "K 64%, S 33%"}, {"frequency_cm-1": 125, "symmetry": "B2g", "relative_intensity": null, "raman_active": true, "kinetic_energy": "K 77%, S 17%"}, {"frequency_cm-1": 126, "symmetry": "B1u (∥ c)", "relative_intensity": 27, "raman_active": false, "kinetic_energy": "K 58%, S 34%"}, {"frequency_cm-1": 132, "symmetry": "Ag", "relative_intensity": null, "raman_active": true, "kinetic_energy": "K 51%, S 42%"}, {"frequency_cm-1": 133, "symmetry": "B1g", "relative_intensity": null, "raman_active": true, "kinetic_energy": "K 50%, S 50%"}, {"frequency_cm-1": 134, "symmetry": "Au", "relative_intensity": null, "raman_active": false, "kinetic_energy": "K 68%, S 31%"}, {"frequency_cm-1": 134, "symmetry": "B2g", "relative_intensity": null, "raman_active": true, "kinetic_energy": "K 64%, S 32%"}, {"frequency_cm-1": 136, "symmetry": "B2u (∥ b)", "relative_intensity": 0, "raman_active": false, "kinetic_energy": "K 54%, S 46%"}, {"frequency_cm-1": 137, "symmetry": "B2g", "relative_intensity": null, "raman_active": true, "kinetic_energy": "K 75%, S 22%"}, {"frequency_cm-1": 137, "symmetry": "B3u (∥ a)", "relative_intensity": 21, "raman_active": false, "kinetic_energy": "K 65%, S 28%"}, {"frequency_cm-1": 138, "symmetry": "B3g", "relative_intensity": null, "raman_active": true, "kinetic_energy": "K 80%, S 20%"}, {"frequency_cm-1": 144, "symmetry": "B3g", "relative_intensity": null, "raman_active": true, "kinetic_energy": "K 48%, S 48%"}, {"frequency_cm-1": 145, "symmetry": "B3u (∥ a)", "relative_intensity": 0, "raman_active": false, "kinetic_energy": "K 68%, S 31%"}, {"frequency_cm-1": 145, "symmetry": "B1u (∥ c)", "relative_intensity": 0, "raman_active": false, "kinetic_energy": "K 87%"}, {"frequency_cm-1": 146, "symmetry": "Ag", "relative_intensity": null, "raman_active": true, "kinetic_energy": "K 77%, S 22%"}, {"frequency_cm-1": 149, "symmetry": "B1g", "relative_intensity": null, "raman_active": true, "kinetic_energy": "S 51%, K 42%"}, {"frequency_cm-1": 151, "symmetry": "B2g", "relative_intensity": null, "raman_active": true, "kinetic_energy": "S 49%, K 47%"}, {"frequency_cm-1": 157, "symmetry": "Ag", "relative_intensity": null, "raman_active": true, "kinetic_energy": "K 54%, S 45%"}, {"frequency_cm-1": 164, "symmetry": "B2u (∥ b)", "relative_intensity": 18, "raman_active": false, "kinetic_energy": "K 60%, S 35%"}, {"frequency_cm-1": 165, "symmetry": "B3u (∥ a)", "relative_intensity": 9, "raman_active": false, "kinetic_energy": "K 71%, S 26%"}, {"frequency_cm-1": 166, "symmetry": "B1u (∥ c)", "relative_intensity": 5, "raman_active": false, "kinetic_energy": "K 60%, S 37%"}, {"frequency_cm-1": 169, "symmetry": "Au", "relative_intensity": null, "raman_active": false, "kinetic_energy": "K 58%, S 39%"}, {"frequency_cm-1": 205, "symmetry": "B3u (∥ a)", "relative_intensity": 0, "raman_active": false, "kinetic_energy": "S 93%", "motion": "bends PS₄ groups"}, {"frequency_cm-1": 206, "symmetry": "B2u (∥ b)", "relative_intensity": 0, "raman_active": false, "kinetic_energy": "S 99%", "motion": "bends PS₄ groups"}, {"frequency_cm-1": 207, "symmetry": "B1u (∥ c)", "relative_intensity": 0, "raman_active": false, "kinetic_energy": "S 93%", "motion": "bends PS₄ groups"}, {"frequency_cm-1": 208, "symmetry": "Au", "relative_intensity": null, "raman_active": false, "kinetic_energy": "S 94%", "motion": "bends PS₄ groups"}, {"frequency_cm-1": 210, "symmetry": "Ag", "relative_intensity": null, "raman_active": true, "kinetic_energy": "S 86%", "motion": "bends PS₄ groups"}, {"frequency_cm-1": 213, "symmetry": "B2g", "relative_intensity": null, "raman_active": true, "kinetic_energy": "S 84%, K 15%", "motion": "bends PS₄ groups"}, {"frequency_cm-1": 215, "symmetry": "B1g", "relative_intensity": null, "raman_active": true, "kinetic_energy": "S 85%", "motion": "bends PS₄ groups"}, {"frequency_cm-1": 216, "symmetry": "B3g", "relative_intensity": null, "raman_active": true, "kinetic_energy": "S 89%", "motion": "bends PS₄ groups"}, {"frequency_cm-1": 266, "symmetry": "B3u (∥ a)", "relative_intensity": 4, "raman_active": false, "kinetic_energy": "S 85%", "motion": "bends PS₄ groups"}, {"frequency_cm-1": 267, "symmetry": "B1u (∥ c)", "relative_intensity": 0, "raman_active": false, "kinetic_energy": "S 86%", "motion": "bends PS₄ groups"}, {"frequency_cm-1": 268, "symmetry": "Ag", "relative_intensity": null, "raman_active": true, "kinetic_energy": "S 84%, P 15%", "motion": "bends PS₄ groups"}, {"frequency_cm-1": 269, "symmetry": "B3u (∥ a)", "relative_intensity": 0, "raman_active": false, "kinetic_energy": "S 84%", "motion": "bends PS₄ groups"}, {"frequency_cm-1": 270, "symmetry": "B2g", "relative_intensity": null, "raman_active": true, "kinetic_energy": "S 84%", "motion": "bends PS₄ groups"}, {"frequency_cm-1": 270, "symmetry": "Ag", "relative_intensity": null, "raman_active": true, "kinetic_energy": "S 85%", "motion": "bends PS₄ groups"}, {"frequency_cm-1": 270, "symmetry": "B1u (∥ c)", "relative_intensity": 2, "raman_active": false, "kinetic_energy": "S 82%, P 16%", "motion": "bends PS₄ groups"}, {"frequency_cm-1": 271, "symmetry": "Au", "relative_intensity": null, "raman_active": false, "kinetic_energy": "S 86%", "motion": "bends PS₄ groups"}, {"frequency_cm-1": 271, "symmetry": "B2u (∥ b)", "relative_intensity": 5, "raman_active": false, "kinetic_energy": "S 85%", "motion": "bends PS₄ groups"}, {"frequency_cm-1": 273, "symmetry": "B2g", "relative_intensity": null, "raman_active": true, "kinetic_energy": "S 84%", "motion": "bends PS₄ groups"}, {"frequency_cm-1": 275, "symmetry": "B3g", "relative_intensity": null, "raman_active": true, "kinetic_energy": "S 84%", "motion": "bends PS₄ groups"}, {"frequency_cm-1": 277, "symmetry": "B1g", "relative_intensity": null, "raman_active": true, "kinetic_energy": "S 87%", "motion": "bends PS₄ groups"}, {"frequency_cm-1": 421, "symmetry": "B3u (∥ a)", "relative_intensity": 0, "raman_active": false, "kinetic_energy": "S 100%", "motion": "stretches P–S symmetrically"}, {"frequency_cm-1": 421, "symmetry": "B1u (∥ c)", "relative_intensity": 0, "raman_active": false, "kinetic_energy": "S 100%", "motion": "stretches P–S symmetrically"}, {"frequency_cm-1": 422, "symmetry": "B2g", "relative_intensity": null, "raman_active": true, "kinetic_energy": "S 100%", "motion": "stretches P–S symmetrically"}, {"frequency_cm-1": 423, "symmetry": "Ag", "relative_intensity": null, "raman_active": true, "kinetic_energy": "S 100%", "motion": "stretches P–S symmetrically"}, {"frequency_cm-1": 533, "symmetry": "Ag", "relative_intensity": null, "raman_active": true, "kinetic_energy": "P 64%, S 36%", "motion": "stretches P–S antisymmetrically"}, {"frequency_cm-1": 534, "symmetry": "B3u (∥ a)", "relative_intensity": 65, "raman_active": false, "kinetic_energy": "P 64%, S 36%", "motion": "stretches P–S antisymmetrically"}, {"frequency_cm-1": 540, "symmetry": "B2g", "relative_intensity": null, "raman_active": true, "kinetic_energy": "P 62%, S 37%", "motion": "stretches P–S antisymmetrically"}, {"frequency_cm-1": 540, "symmetry": "B1u (∥ c)", "relative_intensity": 57, "raman_active": false, "kinetic_energy": "P 65%, S 35%", "motion": "stretches P–S antisymmetrically"}, {"frequency_cm-1": 545, "symmetry": "Ag", "relative_intensity": null, "raman_active": true, "kinetic_energy": "P 64%, S 36%", "motion": "stretches P–S antisymmetrically"}, {"frequency_cm-1": 545, "symmetry": "B2u (∥ b)", "relative_intensity": 100, "raman_active": false, "kinetic_energy": "P 64%, S 36%", "motion": "stretches P–S antisymmetrically"}, {"frequency_cm-1": 547, "symmetry": "B1u (∥ c)", "relative_intensity": 37, "raman_active": false, "kinetic_energy": "P 63%, S 37%", "motion": "stretches P–S antisymmetrically"}, {"frequency_cm-1": 550, "symmetry": "Au", "relative_intensity": null, "raman_active": false, "kinetic_energy": "P 65%, S 35%", "motion": "stretches P–S antisymmetrically"}, {"frequency_cm-1": 556, "symmetry": "B3u (∥ a)", "relative_intensity": 23, "raman_active": false, "kinetic_energy": "P 63%, S 37%", "motion": "stretches P–S antisymmetrically"}, {"frequency_cm-1": 562, "symmetry": "B3g", "relative_intensity": null, "raman_active": true, "kinetic_energy": "P 64%, S 36%", "motion": "stretches P–S antisymmetrically"}, {"frequency_cm-1": 565, "symmetry": "B2g", "relative_intensity": null, "raman_active": true, "kinetic_energy": "P 63%, S 37%", "motion": "stretches P–S antisymmetrically"}, {"frequency_cm-1": 569, "symmetry": "B1g", "relative_intensity": null, "raman_active": true, "kinetic_energy": "P 63%, S 37%", "motion": "stretches P–S antisymmetrically"}]}, "ground_state": {"method": "r²SCAN+rVV10", "program": "dft", "energy_above_hull_meV_per_atom": 0, "magnetic_order": "none"}, "notes_on_the_results": {"notes": ["The Born charges, as means over directions and each element's atoms, are 1.18 for K, 2.63 for P and −1.55 for S. A line's dipole needn't follow from the mean Born charges, since their principal values run from −2.51 to −1.02 for S.", "The remaining notes are on the crystal's structure and ground state.", "Learned potentials relaxed some other structures of this formula and put them higher, and DFT didn't calculate them, so one may still be lower."]}, "run_times": {"this_property": ["r²SCAN+rVV10 finite-difference Γ-point phonons with their ground state (32 atoms, 3×3×3 k-mesh): 4.0 min on 16 vCPUs (Intel Xeon).", "r²SCAN DFPT permittivity and Born charges with their ground state (32 atoms, 3×3×3 k-mesh, further k-points of its own for the field's response): 31 s on 16 vCPUs (AMD EPYC).", "Together these used 72 vCPU-minutes."]}}